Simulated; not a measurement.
{"formula": "BiB3O6", "space_group": "Pca2_1", "property": "point defect", "of": {"defect": "interstitial Bi"}, "method": {"name": "r²SCAN supercell at one k-point, searched from several starting structures in PBEsol, relaxed in VASP, given its energies by single points in our DFT code, corrected for its size, and set against HSE06's band edges", "program": "VASP 6.6.1 for the supercells' structures, with our DFT code for their energies, our DFT code for the band edges and the permittivity, and pydefect 0.10.1 for the correction", "known_error": "This sort of defect wasn't checked systematically, but donors' levels deeper than 0.1 eV were 0.4 eV from measured ones on average, and anion vacancies' 0.6 eV; formation energies were 0.5 eV off for Schottky and Frenkel pairs, nearly all in halides, and a like calculation of neutral oxygen vacancies was 0.8 eV off. All those tests but the oxygen vacancies' had VASP's energies for the supercells, and not our DFT code's. The cells weren't relaxed again in our DFT code, which would usually change the energies only slightly. A capture's relaxation and emission peak are more sensitive to that."}, "notes": ["Charges from +5 to −1 were calculated, in a supercell of 160 atoms whose images lie 8.9 Å apart. There, at one mean-value k-point, away from Γ, VASP relaxed 27 defect structures with PBEsol, and then, with r²SCAN, the best at each charge that the defect held. A relaxation stops, often at its first step in the second functional, once it is predicted to gain under 4 meV more in the first or 8 meV in the second, and that gain is counted. One that runs out of steps may have up to 50 meV left. The size correction (after Kumagai and Oba) uses a static permittivity of 16 to 27 by axis.", "The remaining notes are on the crystal's structure and ground state.", "With spin–orbit coupling a gap in r²SCAN is usually too narrow, so it needn't be nearer the real one than the gap without."], "caution": "Some of these results are doubtful; see the notes after them.", "structure": {"cell": {"a": 18.464, "b": 4.461, "c": 4.288}, "sites": [["Bi", "4a", 0.1622, 0.1548, 0], ["B", "4a", 0.0016, 0.8245, 0.0808], ["B", "4a", 0.0723, 0.6717, 0.5529], ["B", "4a", 0.2128, 0.634, 0.5298], ["O", "4a", 0.0181, 0.8722, 0.7263], ["O", "4a", 0.0602, 0.3617, 0.628], ["O", "4a", 0.0679, 0.7365, 0.2231], ["O", "4a", 0.1458, 0.7572, 0.6621], ["O", "4a", 0.2116, 0.3093, 0.5374], ["O", "4a", 0.2244, 0.7466, 0.2114]], "relaxed_in": "r²SCAN", "starting_structure": "a calculated one from the Materials Project"}, "values": {"host_band_gap_eV": 5.37, "stable_charges": null, "transition_levels": [{"charges": "+5/+4", "above_valence_band_eV": null, "below_conduction_band_eV": null}, {"charges": "+4/+3", "above_valence_band_eV": null, "below_conduction_band_eV": null}, {"charges": "+3/+1", "above_valence_band_eV": 3.14, "below_conduction_band_eV": 2.24}, {"charges": "+1/0", "above_valence_band_eV": 4.48, "below_conduction_band_eV": 0.89}, {"charges": "0/-1", "above_valence_band_eV": 5.2, "below_conduction_band_eV": 0.18}], "formation_energy_with_fermi_level_at_valence_band_top_eV": {"+5": null, "+4": null, "+3": -0.74, "+2": 2.7, "+1": 5.53, "0": 10.01, "-1": 15.2}, "formation_energy_with_fermi_level_in_mid_gap_eV": 7.31, "growth_for_these_energies": {"favours_the_defect": "most", "chemical_potentials_from_elements_at_0_K_eV": {"Bi": 0.0}, "in_equilibrium_with": ["elemental Bi"]}, "opposite_growth": {"chemical_potentials_from_elements_at_0_K_eV": {"Bi": -2.34}, "in_equilibrium_with": ["O₂ gas at 1000 K and 1 bar", "solid B₂O₃ from the Materials Project"], "adds_to_formation_energy_eV": 2.34}, "unpaired_electrons": {"+5": 0, "+4": 1, "+3": 0, "+1": 0, "0": 1, "-1": 0}, "capture_of_a_carrier": {"charge_before": 1, "captures": "hole", "zero_phonon_line_eV": 2.83, "relaxation_energy_eV": 0.77, "mean_phonon_energy_meV": 75, "huang_rhys_factor": null, "classical_barrier_to_nonradiative_capture_eV": 1.36, "emission_peak_if_radiative_eV": 2.05, "emission_width_at_300_K_eV": 0.6}}, "ground_state": {"method": "r²SCAN", "program": "our DFT code", "energy_above_hull_meV_per_atom": 0, "magnetic_order": "none"}, "notes_on_the_results": {"notes": ["Aligned by the mean electrostatic potential, HSE06's valence-band top lies 0.68 eV below r²SCAN's, and its conduction-band bottom 0.25 eV above r²SCAN's, whose gap is 4.45 eV with the supercell's settings. These values leave out spin–orbit coupling, which narrows the ground state's gap by 1.05 eV. Unless it is said below, a deep level stays put while those edges move, so its depth changes by that edge's shift.", "The formation energies and levels are from single points in our DFT code with r²SCAN, at the same k-point, on the structures that VASP relaxed: the perfect cell's and the defect's at charges of +5, +4, +3, +2, +1, 0 and −1. The elements' energies are our DFT code's too, as the chemical potentials are. The structures, the spins, the orbitals that decide which states count and the relaxation that follows a capture are VASP's. So are r²SCAN's own gap and band edges above, and the energy by which the perfect crystal traps a carrier, which therefore compares only roughly with the energies here.", "The level (+3/+1) takes more than one electron at once (negative U), and there the charge +2 lies 0.31 eV higher.", "At a charge of +3, it has 5 O at 2.19 to 2.55 Å, and one Bi atom has moved 1.0 Å away from it. At a charge of +4, with one unpaired electron and 49% of the atoms' spin on three O and one Bi, it has 5 O at 2.17 to 2.50 Å, and one Bi atom has moved 1.1 Å away from it. At a charge of +1, it has 4 O at 2.12 to 2.45 Å, and one Bi atom has moved 1.1 Å away from it. At a charge of +5, it has 4 O at 2.15 to 2.29 Å and 1 B at 2.62 Å, and one O atom has moved 1.7 Å away from it. At a charge of 0, with one unpaired electron and 66% of the atoms' spin on one Bi, it has 4 O at 2.12 to 2.47 Å, and one Bi atom has moved 1.0 Å away from it.", "At a charge of +1 the defect can capture a hole from the valence-band top, which frees 2.83 eV. The atoms then move, by 5.6 amu^½ Å in mass-weighted distance, and give 0.77 eV to phonons, so the emission peaks at 2.05 eV. Of that relaxation, 0.23 eV is the correction for the cell's size, mostly for the ions' polarisation beyond it. The motion and its forces are only those within the cell. By the forces that set off that motion, the phonons' mean energy is 75 meV, and so the Huang–Rhys factor is 10. That makes the band 0.57 eV wide at half its height in the cold, and 0.60 eV at 300 K. The two states' parabolas cross 1.4 eV up, which is the classical barrier to capture without light. Any error in HSE06's gap passes into these energies. This capture is at the level (+2/+1), 2.83 eV above the valence-band top and 2.55 eV below the conduction-band bottom. That isn't among the levels above, since the state at a charge of +2 seems to miss being stable by 0.31 eV (which isn't settled) where it comes nearest. In that state, with one unpaired electron and 62% of the atoms' spin on three Bi, it has 5 O at 2.13 to 2.43 Å, and one Bi atom has moved 1.3 Å away from it. Stiff modes rule the phonons' mean energy, and far softer ones the atoms' motion, so that Huang–Rhys factor can't be trusted. The hole is taken from its band's edge, though by this method it first traps itself in this crystal, by 0.62 eV, which would lower the zero-phonon line by as much. In our tests in GaN, this method's emission peaks were 0.15 to 0.9 eV too low.", "At a charge of +5 the correction for the cell's size is 2.1 eV. It takes the charge as a point, and hasn't been tested here at so high a charge, so what rests on that state is less sure than usual.", "This method gives each carrier all of its band edge's move from r²SCAN to HSE06, or none of it, though a carrier may really take a part. Carriers that several atoms near the defect share are given none, which may leave the calculated state too low at a charge of +4. So the energy at a charge of +4 turns on that, and isn't settled. That leaves the list of stable charges and the levels (+5/+4) and (+4/+3) unsettled.", "These numbers aren't settled, and are only for information. The charges that came out stable are +5, +4, +3, +1, 0 and −1. Counted from the valence-band top, the runs put the level (+5/+4) at 0.73 eV and the level (+4/+3) at 0.84 eV.", "O₂ is taken as no richer than at 1000 K and 1 bar, and all else is at 0 K. With the Fermi level near enough to the valence-band top its energy may be below zero, and if so it would form until it had pushed the Fermi level back.", "The size correction reaches 2.1 eV, so the energy at a charge of +5 and +4 is less sure. The level (0/−1) lies inside r²SCAN's own conduction band, and would leave the gap if it moved with that edge to HSE06's. By this method, the last hole at a charge of +5 is bound hardly more deeply, if at all, than one that traps itself in the perfect crystal, which gains 0.62 eV with its self-interaction avoided. So it may belong or pass to the host, and that charge may not be stable. By this method, the last electron at a charge of −1 is bound hardly more deeply, if at all, than one that traps itself in the perfect crystal, which gains 0.61 eV with its self-interaction avoided. So it may belong or pass to the host, and that charge may not be stable. Its structure at a charge of −1 isn't described here, and may differ by bonds that are broken or made. Each charge's spin was chosen at a k-point that splits degenerate levels, and in PBEsol unless another came close there, so a higher one may be the true one. Only its likeliest places were calculated, so a lower one may have been missed. Only the nearest neighbours are listed, so longer bonds may be left out. In such a compound of Bi, HSE06's gap may be too wide as well as too narrow, and the levels' depths err with it. The edges' error also passes into the formation energies of charged states, and of those with a shallow or localised carrier.", "At one or more charges, the potentials at the distant atoms, on which the correction for the supercell's size is aligned, disagree among themselves. So that correction is unusually uncertain there, and the values that it's likeliest to spoil aren't given.", "The remaining notes are on the crystal's structure and ground state.", "Without spin–orbit coupling, a wide gap in r²SCAN of an oxide of Bi is typically within about 10% of the measured edge of absorption."]}, "run_times": {"this_property": ["Our DFT code, r²SCAN single point, 9 runs: from 19 s (40 atoms, 30 k-points) to 2.1 min (161 atoms, 1 k-point, charged cell) on 4 vCPUs, summing to 14 min.", "Our DFT code, HSE06 single point with band energies (40 atoms, 18 k-points, bands at 5 k-points): 3.0 min on 16 vCPUs (AMD EPYC).", "Our DFT code, r²SCAN single point with band energies (40 atoms, 50 k-points, bands at 4 k-points): 15 s on 16 vCPUs (AMD EPYC).", "Our DFT code, r²SCAN DFPT Γ-point phonons, permittivity and Born charges with their ground state (40 atoms, 30 k-points, further k-points of its own for the field's response): 2.3 min on 16 vCPUs (AMD EPYC).", "pydefect, finite-size charge corrections, 39 runs: 2 to 4 s each on 4 vCPUs (AMD EPYC), summing to 2.1 min.", "Its runs, timed or not, include those on the perfect crystal, and any on an element, but not those behind its hull of competing phases."]}}